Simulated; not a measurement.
{"formula": "KTe3O6F", "space_group": "R-3", "property": "spin–orbit splittings at the band edges", "method": {"name": "r²SCAN with spin–orbit coupling", "program": "dft", "known_error": "In our tests on 11 semiconductors with no atom heavier than tellurium, r²SCAN's split-off energies were typically 5% under the measured ones (in Carrier and Wei, arXiv:cond-mat/0403409), while its gaps are usually too narrow, and its spin splittings have had only one test against measurement (Sakano et al., arXiv:1205.3005)."}, "notes": ["The bands, and so the gap, were made self-consistent with spin–orbit coupling, with no atom moved.", "The crystal has an inversion, which with time reversal keeps every level twofold, so no band's spins are split.", "Coordinates of k are in the reciprocal axes of the conventional cell.", "The remaining notes are on the crystal's structure and ground state.", "The gap in r²SCAN is typically 20 to 30% too narrow, by our tests."], "values": {"r²SCAN_gap_without_the_coupling_eV": 3.68, "r²SCAN_gap_with_the_coupling_eV": 3.63, "valence_top_at": "zone-boundary point k = (0, 0, 1.5)", "conduction_bottom_at": "near k = (0.12, 0.17, 0.02)", "valence_spin_splitting_meV": 0, "valence_spin_splitting_coefficient_α_eV_Å": 0, "conduction_spin_splitting_meV": 0, "conduction_spin_splitting_coefficient_α_eV_Å": 0}, "structure": {"cell": {"a": 9.461, "c": 14.125}, "sites": [["K", "6c", 0, 0, 0.1541], ["Te", "18f", 0.018, 0.2649, 0.6291], ["O", "18f", 0.0343, 0.4749, 0.6213], ["O", "18f", 0.0363, 0.5705, 0.9204], ["F", "6c", 0, 0, 0.3431]], "relaxed_in": "r²SCAN", "starting_structure": "a measured one from the Crystallography Open Database"}, "ground_state": {"method": "r²SCAN", "program": "dft", "energy_above_hull_meV_per_atom": 0, "magnetic_order": "none"}, "notes_on_the_results": {"notes": ["Without the coupling, neither edge is a threefold level that lies clear of the other bands, so no split-off energy is given."]}, "run_times": {"this_property": ["r²SCAN+SOC single point with band energies (22 atoms, 32 k-points, with a search for the band edges over many further k-points): 18 s on 16 vCPUs (AMD EPYC)."]}}